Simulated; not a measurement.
{"formula": "Sc2Se2S", "space_group": "C2/m", "property": "band gap under pressure", "method": {"name": "r²SCAN, from cells of slightly less and more volume with the shape and atoms relaxed, at 0 K", "program": "dft", "known_error": "In our tests of r²SCAN on nine mostly stiff crystals without moments, the gap's dE/d ln V was on average 1.0 eV from the measured one and its dE/dP 7 meV per GPa, though a soft crystal's error per GPa can be many times that."}, "values": {"gap_slope_with_pressure_meV_per_GPa": -65.3, "gap_slope_with_log_volume_eV": 3.58, "least_direct_gap_slope_with_log_volume_eV": 1.9, "hydrostatic_bulk_modulus_GPa": 54.9}, "structure": {"cell": {"a": 6.526, "b": 11.458, "c": 6.487, "beta": 107.19}, "sites": [["Sc", "2a", 0, 0, 0], ["Sc", "2d", 0, 0.5, 0.5], ["Sc", "4g", 0, 0.3375, 0], ["Se", "8j", 0.2423, 0.164, 0.2519], ["S", "4i", 0.2745, 0, 0.7683]], "relaxed_in": "r²SCAN", "starting_structure": "a calculated one, made by putting other elements into a structure from the Materials Project or the Crystallography Open Database and relaxing it with the learned potential PET-OMat"}, "ground_state": {"method": "r²SCAN", "program": "dft", "energy_above_hull_meV_per_atom": 8, "band_gap_eV": 1.01, "magnetic_order": "none"}, "notes_on_the_results": {"notes": ["With 2% less and more volume (steps of 0.02 in ln V), and the shape and atoms relaxed, the pressure changes by +1.15 and −1.04 GPa, which is a bulk modulus of 54.9 GPa. Each 1% of volume changes a by 0.33%, b by 0.31% and c by 0.37%, and the angles too.", "The r²SCAN gap changes by −72 meV when squeezed and by +71 meV when stretched, so dE/d ln V is 3.58 eV and dE/dP is −65.3 meV per GPa.", "The least direct gap changes by −38 meV when squeezed and by +38 meV when stretched, so its dE/d ln V is 1.90 eV and its dE/dP is −34.6 meV per GPa.", "The remaining notes are on the crystal's structure and ground state.", "At its size, the gap in r²SCAN is typically 20 to 40% too narrow, by our tests, and can be under half the real one."]}, "run_times": {"this_property": ["r²SCAN relaxation in a fixed cell, 7 runs (10 atoms, 192 k-points): from 22 s (5 steps) to 51 s (3 steps) on 16 vCPUs, summing to 3.9 min.", "r²SCAN single point with band energies, 3 runs (10 atoms, bands at 58 k-points): from 12 s to 17 s (both of those: 36 k-points) on 4 vCPUs, summing to 45 s.", "Together these used 65 vCPU-minutes."]}}